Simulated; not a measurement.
{"formula": "CaSc2HfO6", "space_group": "R3", "property": "band gap under pressure", "method": {"name": "r²SCAN, from cells of slightly less and more volume with the shape and atoms relaxed, at 0 K", "program": "dft", "known_error": "In our tests of r²SCAN on nine mostly stiff crystals without moments, the gap's dE/d ln V was on average 1.0 eV from the measured one and its dE/dP 7 meV per GPa, though a soft crystal's error per GPa can be many times that."}, "notes": ["The slopes leave out spin–orbit coupling, which can change them.", "The remaining notes are on the crystal's structure and ground state.", "The gap in r²SCAN is typically 20 to 30% too narrow, by our tests."], "structure": {"cell": {"a": 5.46, "c": 14.464}, "sites": [["Ca", "3a", 0, 0, 0], ["Sc", "3a", 0, 0, 0.2195], ["Sc", "3a", 0, 0, 0.7226], ["Hf", "3a", 0, 0, 0.5134], ["O", "9b", 0.02, 0.3501, 0.7888], ["O", "9b", 0.0764, 0.712, 0.2829]], "relaxed_in": "r²SCAN", "starting_structure": "a calculated one from the Alexandria database"}, "values": {"gap_slope_with_pressure_meV_per_GPa": 19.7, "gap_slope_with_log_volume_eV": -3.2, "least_direct_gap_slope_with_log_volume_eV": -3.17, "hydrostatic_bulk_modulus_GPa": 162}, "ground_state": {"method": "r²SCAN", "program": "dft", "energy_above_hull_meV_per_atom": 49, "band_gap_eV": 5.07, "band_gap_with_spin_orbit_eV": 5.04, "magnetic_order": "none"}, "notes_on_the_results": {"notes": ["With 2% less and more volume (steps of 0.02 in ln V), and the shape and atoms relaxed, the pressure changes by +3.37 and −3.12 GPa, which is a bulk modulus of 162 GPa. Each 1% of volume changes a by 0.26% and c by 0.49%.", "The r²SCAN gap changes by +63 meV when squeezed and by −65 meV when stretched, so dE/d ln V is −3.20 eV and dE/dP is 19.7 meV per GPa.", "The least direct gap changes by +62 meV when squeezed and by −64 meV when stretched, so its dE/d ln V is −3.17 eV and its dE/dP is 19.5 meV per GPa."]}, "run_times": {"this_property": ["r²SCAN relaxation in a fixed cell, 5 runs (10 atoms, 7×7×7 k-mesh): from 11 s (2 steps) to 16 s (5 steps) on 16 vCPUs (AMD EPYC), summing to 64 s.", "r²SCAN single point with band energies, 3 runs (10 atoms, bands at 56 k-points): from 10 s (81 k-points) to 12 s (98 k-points) on 4 vCPUs (AMD EPYC), summing to 34 s.", "Together these used 19 vCPU-minutes."]}}